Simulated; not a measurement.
{"formula": "C10H15N3O5", "space_group": "P2_1", "property": "refractive index and optical absorption", "method": {"name": "r²SCAN+rVV10 by independent particles, moved to HSE06's gap, without excitons, local fields, phonons or spin–orbit coupling", "program": "dft", "known_error": "In our tests on three crystals of molecules or rare-gas atoms the refractive index was 6 to 9% too high, partly because their relaxed cells are denser than the measured ones."}, "notes": ["Local fields, which are strong in a molecule or a molecular ion, would lower the index most along its bonds, and can halve the birefringence, though they hardly changed a carbonate's.", "The onsets rest on HSE06's gap, which is too narrow in such crystals, and leave out excitons, which lower a real edge and so take back much of that error, or reverse it. In our two tests, that gap lay 0.3 and 0.4 eV above the measured edge of absorption.", "Coordinates of k are in the reciprocal axes of the conventional cell.", "The remaining notes are on the crystal's structure and ground state.", "In a crystal of molecules, the gap in r²SCAN+rVV10 was typically 35 to 45% narrower than by G₀W₀ in our tests."], "values": {"refractive_index_at_long_wavelengths": 1.67, "electronic_permittivity": 2.8, "refractive_index_at_589_nm": 1.7, "refractive_index_at_589_nm_by_polarisation": {"at 39° from a": 1.56, "along b": 1.7, "at 42° from c": 1.83}, "birefringence_at_long_wavelengths": 0.239, "birefringence_at_589_nm": 0.273, "abbe_number": 32, "onset_of_direct_absorption_at_1_per_μm_eV": 4.89, "onset_above_band_gap_eV": 0.16, "onset_of_direct_absorption_at_10_per_μm_eV": 4.89, "direct_absorption_at_589_nm_per_μm": 0, "efficiency_of_an_ideal_solar_cell_0.5_μm_thick_by_direct_absorption_percent": 0.0}, "structure": {"cell": {"a": 4.875, "b": 12.905, "c": 8.74, "beta": 92.28}, "sites": [["C", "2a", 0.0159, 0.0026, 0.1361], ["C", "2a", 0.1017, 0.6754, 0.7968], ["C", "2a", 0.1559, 0.078, 0.5062], ["C", "2a", 0.1921, 0.9628, 0.5383], ["C", "2a", 0.185, 0.5, 0.976], ["C", "2a", 0.2521, 0.4016, 0.0582], ["C", "2a", 0.2757, 0.0915, 0.3494], ["C", "2a", 0.339, 0.5929, 1.0001], ["C", "2a", 0.454, 0.9373, 0.4553], ["C", "2a", 0.4606, 0.8275, 0.3938], ["H", "2a", 0.1524, 0.9379, 0.1585], ["H", "2a", 0.0555, 0.6051, 0.4907], ["H", "2a", 0.0228, 0.9176, 0.4856], ["H", "2a", 0.0757, 0.3492, 0.0471], ["H", "2a", 0.1721, 0.8696, 0.7144], ["H", "2a", 0.2781, 0.1226, 0.5905], ["H", "2a", 0.2659, 0.8108, 0.3308], ["H", "2a", 0.2977, 0.414, 0.1804], ["H", "2a", 0.3786, 0.1657, 0.3355], ["H", "2a", 0.3747, 0.168, 0.8652], ["H", "2a", 0.3667, 0.3352, 0.8009], ["H", "2a", 0.3682, 0.4517, 0.4667], ["H", "2a", 0.3998, 0.0362, 0.8274], ["H", "2a", 0.4479, 0.7937, 0.9587], ["H", "2a", 0.474, 0.7751, 0.4921], ["O", "2a", 0.0628, 0.7487, 0.7058], ["O", "2a", 0.2131, 0.9437, 0.6973], ["O", "2a", 0.3123, 0.3084, 0.6988], ["O", "2a", 0.4627, 0.0102, 0.33], ["O", "2a", 0.4869, 0.358, 0.9877], ["N", "2a", 0.0614, 0.0876, 0.2234], ["N", "2a", 0.2921, 0.6772, 0.9126], ["N", "2a", 0.467, 0.0993, 0.8883]], "relaxed_in": "r²SCAN+rVV10", "starting_structure": "a measured one from the Crystallography Open Database"}, "ground_state": {"method": "r²SCAN+rVV10", "program": "dft", "energy_above_hull_meV_per_atom": 196, "magnetic_order": "none"}, "notes_on_the_results": {"notes": ["Every transition is moved up by 0.89 eV, which makes the least direct gap 4.89 eV, as in HSE06. The band gap in HSE06 is 4.73 eV, and without phonons nothing is absorbed between the two.", "The transition across r²SCAN+rVV10's least direct gap, at a point near k = (0.22, 0, −0.28), is allowed: its Kane energy 2|p|²/m is 1.22 eV, as a mean over polarisations. That is summed over the 2 transitions within about 0.03 eV of the lowest. Another strong transition lies only 0.08 eV higher, and isn't counted.", "The polarisations' onsets lie close together: their spread, from where one reaches 1 per μm to where all do, is 0.01 eV.", "Up to 12 eV, the mean ε₂, smoothed by 0.1 eV, has peaks of 4.3 at 5.0 eV, 2.0 at 5.9 eV, 2.5 at 6.7 eV and 1.1 at 8.2 eV.", "The remaining notes are on the crystal's structure and ground state.", "Its volume ends 5% smaller than in the measured structure from which it began. The calculation leaves out thermal and zero-point expansion."]}, "run_times": {"this_property": ["HSE06 single point with band energies (66 atoms, 12 k-points, bands at 7 k-points): 93 s on 16 vCPUs (Intel Xeon).", "r²SCAN+rVV10 single point with independent-particle optics (66 atoms, 36 k-points, 18-point k-mesh for the optics, 244 bands, k·p interpolation between the k-points): 45 s on 16 vCPUs (AMD EPYC).", "r²SCAN+rVV10 single point with independent-particle optics (66 atoms, 36 k-points, 1 k-point for the optics, 94 empty bands): 31 s on 16 vCPUs (AMD EPYC).", "Together these used 45 vCPU-minutes."]}}